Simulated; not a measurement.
{"material": "CaAu₅ on 6H-SiC(0001)", "family": "contacts to silicon carbide", "design": {"semiconductor": "6H-SiC", "face": "(0001)", "contact": "CaAu5"}, "name": "CaAu₅ on 6H-SiC(0001)", "semiconductor": "6H-SiC", "semiconductor_face": "(0001)", "contact": "CaAu5", "contact_structure": "relaxed from COD 1510549", "contact_space_group": "F-43m", "spin": "none, so any magnetic order is left out", "terminating_element": null, "segregated_element": null, "method": "Periodic cells of alternating semiconductor and contact, each with two interfaces and its own orientation of the contact, which takes the strain. The learned potential PET-MAD chose each cell's endings and arrangement. Our DFT code then relaxed all but the semiconductor's middle in r²SCAN (PAW, 480 eV). A barrier joins r²SCAN's Fermi level to the bulk's HSE06 band edges through the electrostatic potential in that middle, with spin–orbit coupling in the valence edge. It is the named face's, and the interface energy is the mean of that face's and the opposite one's. The interface energy is against the bulk semiconductor and the strained contact, whose strain energy is the learned potential's, at the chemical potentials given, which are in the middle of any range that is left free, and against the pure element for any added atoms. That with no reservoir has each cell at the potentials that favour it least, of those that the two crystals allow. A relaxation has settled once its forces are under 0.12 eV/Å and the next step promises under 0.03 eV, or once they are under 0.35 eV/Å and two steps have gained under 0.03 eV.", "check_against_measurements": {"summary": "This method failed its comparison with measurements on such contacts. Against 8 published barriers of cleanly laid or reacted contacts on bare 6H-SiC, it was 0.39 eV off (root mean square), and 0.18 eV too high on average. Seven more, on oxygen-covered 3C-SiC, were 0.71 eV too low. Over all 15, the difference between two contacts was 0.51 eV off, which is worse than the 0.41 eV of predicting none, and had the right sign in only 12 of 23 pairs that differ by 0.2 eV or more. Most compounds, and interface energies, are unchecked. The calculated gaps are 0.11 to 0.14 eV under the measured ones in Hara's thesis (Kyoto University). So these values are this method's, and aren't known to be a real contact's.", "properties": {}}, "notes": ["with one cell, the barrier is that of the arrangement found, and another search could give a different one", "on this polar face the barrier is rough, as the potential's slope in the semiconductor's middle is followed in a straight line to the face", "every interface is clean and at 0 K; the search lets the outer 3 to 4 Å of each crystal mix, which for a reactive metal can take up most or all of the contact, as that may be only 11 Å thick", "the search is short and can miss the lowest arrangement, and the barriers have no image lowering or band bending", "the k-mesh is shifted to leave out the zone's centre, so states at a band's very edge aren't sampled; a negative barrier means that the Fermi level lies in the band, and its size is rough", "VASP supplied the band edges' small steps from the k-mesh to the true extrema, and the spin–orbit shift", "the search could add or remove outer atoms, so the element that meets the contact needn't be the one that usually ends this face"], "electron_barrier_eV": 1.68, "hole_barrier_eV": 1.23, "hse06_band_gap_eV": 2.91, "interface_energy_J_per_m2": 1.52, "interface_energy_with_no_reservoir_J_per_m2": 2.39, "values_are": "means over the cells", "cells_without_a_result": 0, "barrier_standard_error_eV": 0.27, "barrier_standard_error_is": "from the 0.27 eV by which such a contact's cells usually scatter", "chemical_potentials_against_the_elements_eV": {"Si": -0.36, "C": -0.36, "Ca": -1.34, "Au": -0.27}, "cells": [{"contact_face": "(111)", "contact_strains_percent": [-3.3, -3.3], "area_angstrom2": 24.6, "formula": "C27Au14Ca4Si30", "electron_barrier_eV": 1.68, "hole_barrier_eV": 1.23, "interface_energy_J_per_m2": 1.52, "rough_electron_barrier_at_the_opposite_face_eV": 0.82, "k_mesh": [6, 6, 1], "largest_force_eV_per_angstrom": 0.114, "relaxation_settled": true, "thickest_mixed_layer_angstrom": 0.0, "contact_atoms": 18, "contact_atoms_over_3.6_angstrom_from_the_semiconductors": 12, "structure_from_the_learned_potential": {"lattice_angstrom": [[0.0, 5.329, 0.0], [-4.615, -2.664, 0.0], [-0.02, 1.776, 39.536]], "species": ["Au", "Ca", "Au", "Ca", "Au", "Au", "Si", "Si", "Si", "C", "C", "C", "Si", "Si", "Si", "C", "C", "C", "Si", "Si", "Si", "C", "C", "C", "Si", "Si", "Si", "C", "C", "C", "Si", "Si", "Si", "C", "C", "C", "Si", "Si", "Si", "C", "C", "C", "Si", "Si", "Si", "C", "C", "C", "Si", "Si", "Si", "C", "C", "C", "Si", "Si", "Si", "C", "C", "C", "Si", "Si", "Si", "Au", "Au", "Ca", "Au", "Au", "Au", "Au", "Au", "Ca", "Au", "Au", "Au"], "cartesian_positions_angstrom": [[-4.622, -2.666, -17.812], [-1.546, 2.663, -16.83], [-3.082, -0.002, -16.739], [-4.617, -2.667, -14.904], [-3.073, -0.004, -13.928], [-1.536, 2.66, -13.73], [-4.595, 1.203, -12.244], [-1.272, 0.71, -12.242], [-3.359, -1.924, -12.242], [-4.612, 0.889, -10.383], [-1.539, 0.884, -10.383], [-3.08, -1.776, -10.382], [-1.542, 4.436, -9.755], [-3.073, 1.773, -9.755], [-0.002, 1.78, -9.754], [-1.541, -0.891, -7.876], [-3.074, 1.775, -7.875], [-0.002, 1.778, -7.875], [-0.001, -0.001, -7.235], [-3.078, -0.001, -7.231], [-1.539, 2.664, -7.229], [-3.078, -0.001, -5.345], [-0.0, -0.001, -5.347], [-1.54, 2.665, -5.344], [-0.001, 1.776, -4.715], [-1.539, 4.441, -4.715], [-3.077, 1.776, -4.715], [0.0, 1.776, -2.831], [-1.538, 4.441, -2.831], [-3.077, 1.776, -2.831], [-1.538, 0.888, -2.204], [-3.077, -1.776, -2.204], [0.0, 3.553, -2.204], [-1.538, 0.888, -0.317], [-3.077, -1.776, -0.317], [0.0, 3.553, -0.317], [-3.077, 0.0, 0.314], [0.0, 0.0, 0.314], [-1.538, 2.664, 0.314], [-3.077, 0.0, 2.206], [0.0, 0.0, 2.206], [-1.538, 2.664, 2.206], [-1.538, 0.888, 2.831], [-3.077, -1.776, 2.831], [0.0, 3.553, 2.831], [-1.538, 0.888, 4.72], [-3.076, -1.776, 4.72], [0.0, 3.553, 4.72], [0.0, 1.776, 5.347], [-1.538, 4.441, 5.348], [-3.077, 1.776, 5.348], [-3.077, 1.778, 7.238], [-4.616, -0.886, 7.237], [-1.539, 4.444, 7.238], [-3.079, 0.004, 7.869], [-1.54, 2.666, 7.869], [-4.614, 2.667, 7.869], [-3.081, 0.002, 9.765], [-1.539, 2.667, 9.764], [-4.616, 2.669, 9.766], [-1.54, 4.445, 10.392], [-3.077, 1.78, 10.437], [-4.617, -0.884, 10.417], [-1.554, -0.888, 12.794], [-0.013, 1.78, 12.824], [-3.102, 1.782, 13.599], [-0.818, 0.464, 15.365], [-0.771, 3.115, 15.363], [-3.112, -0.914, 15.37], [-3.107, 1.775, 17.191], [-1.559, -0.89, 17.734], [-0.026, 1.776, 18.266], [-2.339, 0.456, 20.116], [-2.342, 3.097, 20.117], [-0.012, 4.439, 20.12]]}, "structure_relaxed_in_r2scan": {"lattice_angstrom": [[0.0, 5.329, 0.0], [-4.615, -2.664, 0.0], [-0.023, 1.77, 39.52]], "species": ["Au", "Ca", "Au", "Ca", "Au", "Au", "Si", "Si", "Si", "C", "C", "C", "Si", "Si", "Si", "C", "C", "C", "Si", "Si", "Si", "C", "C", "C", "Si", "Si", "Si", "C", "C", "C", "Si", "Si", "Si", "C", "C", "C", "Si", "Si", "Si", "C", "C", "C", "Si", "Si", "Si", "C", "C", "C", "Si", "Si", "Si", "C", "C", "C", "Si", "Si", "Si", "C", "C", "C", "Si", "Si", "Si", "Au", "Au", "Ca", "Au", "Au", "Au", "Au", "Au", "Ca", "Au", "Au", "Au"], "cartesian_positions_angstrom": [[-4.61, -2.65, -17.848], [-1.555, 2.654, -16.843], [-3.102, -0.029, -16.744], [-4.621, -2.66, -14.91], [-3.073, -0.011, -13.922], [-1.515, 2.691, -13.765], [-4.56, 1.198, -12.241], [-1.313, 0.739, -12.243], [-3.352, -1.933, -12.245], [-4.605, 0.89, -10.379], [-1.542, 0.878, -10.374], [-3.084, -1.776, -10.381], [-1.543, 4.433, -9.758], [-3.071, 1.774, -9.751], [-0.003, 1.78, -9.759], [-1.54, -0.894, -7.871], [-3.074, 1.775, -7.867], [-0.002, 1.777, -7.872], [-0.001, -0.002, -7.238], [-3.077, -0.002, -7.236], [-1.539, 2.663, -7.232], [-3.077, -0.001, -5.345], [-0.001, 0.0, -5.346], [-1.538, 2.664, -5.343], [-0.001, 1.776, -4.715], [-1.539, 4.44, -4.716], [-3.077, 1.776, -4.716], [0.0, 1.776, -2.831], [-1.538, 4.441, -2.831], [-3.077, 1.776, -2.831], [-1.538, 0.888, -2.204], [-3.077, -1.776, -2.204], [0.0, 3.553, -2.204], [-1.538, 0.888, -0.317], [-3.077, -1.776, -0.317], [0.0, 3.553, -0.317], [-3.077, 0.0, 0.314], [0.0, 0.0, 0.314], [-1.538, 2.664, 0.314], [-3.077, 0.0, 2.206], [0.0, 0.0, 2.206], [-1.538, 2.664, 2.206], [-1.538, 0.888, 2.831], [-3.077, -1.776, 2.831], [0.0, 3.553, 2.831], [-1.538, 0.889, 4.716], [-3.077, -1.776, 4.716], [-0.0, 3.553, 4.716], [0.0, 1.777, 5.349], [-1.539, 4.442, 5.349], [-3.077, 1.777, 5.351], [-3.077, 1.777, 7.239], [-4.615, -0.887, 7.234], [-1.539, 4.442, 7.235], [-3.078, 0.0, 7.876], [-1.537, 2.666, 7.872], [-4.616, 2.666, 7.873], [-3.08, -0.005, 9.774], [-1.532, 2.669, 9.767], [-4.623, 2.67, 9.77], [-1.54, 4.441, 10.396], [-3.076, 1.781, 10.424], [-4.619, -0.887, 10.418], [-1.556, -0.888, 12.793], [-0.033, 1.76, 12.812], [-3.104, 1.768, 13.536], [-0.798, 0.451, 15.352], [-0.778, 3.102, 15.347], [-3.105, -0.907, 15.345], [-3.093, 1.79, 17.129], [-1.557, -0.877, 17.704], [-0.024, 1.781, 18.235], [-2.338, 0.459, 20.091], [-2.343, 3.1, 20.085], [-0.015, 4.44, 20.088]]}}], "notes_on_the_results": {"notes": ["the search could add or remove atoms at the chemical potentials given, as if from a reservoir, and the interface energy includes what that gained; had the two crystals been their only source, with pure elements left over, the same cells would give 2.39 J/m², or less if those elements reacted in turn"]}, "run_times": ["structure search with the learned potential PET-MAD (75 atoms): 302 s on 16 vCPUs (AMD EPYC).", "r²SCAN relaxation in our DFT code (75 atoms): 231 s on 16 vCPUs (Intel Xeon).", "r²SCAN single point in our DFT code (75 atoms): 292 s on 16 vCPUs (Intel Xeon)."]}